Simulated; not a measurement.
{"formula": "CdSe", "space_group": "F-43m", "property": "relaxed structure and ground state", "method": {"name": "rev-vdW-DF2", "program": "VASP 6.6.1", "in_general": "The crystal is relaxed with density functional theory in VASP, a plane-wave PAW code, using rev-vdW-DF2, a nonlocal van der Waals functional, with spin. DFT starts from a learned potential's guess (PET-MAD or PET-OMat) where that lies near the starting structure, and from the starting structure too where the guess goes far. A few collinear magnetic orders are tried wherever a moment survives, and the relaxation keeps the starting symmetry unless such an order lowers it. All this is at 0 K, for perfectly ordered crystals, without zero-point energy, spin–orbit coupling or a Hubbard U. VASP gives the energies, forces and stresses, and our own optimiser moves the atoms and the cell, with the stress corrected for the finite cutoff."}, "values": {"volume_Å3_per_atom": 29.01, "density_g_per_cm3": 5.48, "formation_energy_eV_per_atom": -0.571, "band_gap_eV": 0.38, "least_direct_gap_eV": 0.38, "magnetic_order": "none"}, "structure": {"cell": {"a": 6.145}, "sites": [["Cd", "4a", 0, 0, 0], ["Se", "4c", 0.25, 0.25, 0.25]], "relaxed_in": "rev-vdW-DF2", "starting_structure": "a calculated one from the Materials Project", "before_relaxation": {"space_group": "F-43m", "cell": {"a": 6.141}, "sites": [["Cd", "4a", 0, 0, 0], ["Se", "4c", 0.25, 0.25, 0.25]]}}, "notes_on_the_results": {"notes": ["Relaxed CdSe: space group F-43m, 2 atoms in the primitive cell, 29.01 Å³ per atom, 5.48 g/cm³", "Neighbours: Cd has 4 Se at 2.66 Å [CdSe₄ tetrahedron]. Se has 4 Cd at 2.66 Å.", "Formation energy: −0.571 eV per atom, from hcp Cd (space group P6_3/mmc) and trigonal Se (space group P3_121).", "Magnetism: no moments survive from a start with parallel spins.", "Band gap (rev-vdW-DF2): 0.38 eV, direct, at Γ."]}, "run_times": {"this_calculation": ["VASP, rev-vdW-DF2 single point, 3 runs (2 atoms): from 10 s (7×7×7 k-mesh) to 14 s (1,024 k-points) on 16 vCPUs, summing to 36 s.", "The learned potential PET-OMat, finite-difference Hessian to precondition DFT's relaxation (2 atoms): 9 s on 4 vCPUs (Intel Xeon).", "VASP, rev-vdW-DF2 relaxation (2 atoms, 6×6×6 k-mesh, 3 steps): 29 s on 16 vCPUs (AMD EPYC).", "VASP, rev-vdW-DF2 single point with band energies (2 atoms, 7×7×7 k-mesh, bands at 76 k-points): 22 s on 16 vCPUs (AMD EPYC).", "Together these used 24 vCPU-minutes."]}}